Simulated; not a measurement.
{"formula": "Ca2SnGeSe4", "space_group": "P2/m", "property": "relaxed structure and formation energy", "method": {"name": "r²SCAN+rVV10", "program": "dft"}, "notes": ["A learned potential took the relaxation's first steps, and DFT finished it. No distortion of lower symmetry was looked for, except any that an order of spins or orbitals brings, so the crystal may be unstable against one.", "The values with spin–orbit coupling rest on a further run, with no atom moved. All the others leave it out.", "The hull is built from a list of measured and predicted phases of these elements, in the same method. Most of those were relaxed by a learned potential and then loosely by DFT, which in a few left the potential's cell as it was.", "A label such as Ca1 counts that element's sites, in the structure's order.", "Through its 6 Se, Ca1 shares edges with 6 Ca, 4 Sn and 2 Ge, and corners with 6 Ge. Through its 6 Se, Ca2 shares edges with 6 Ca, 2 Sn and 4 Ge, and corners with 6 Sn. Through its 6 Se, Sn shares edges with 6 Ca, 2 Sn and 4 Ge, and corners with 6 Ca. Through its 6 Se, Ge shares edges with 6 Ca, 4 Sn and 2 Ge, and corners with 6 Ca.", "The formation energy is relative to fcc Ca, grey Sn, diamond Ge and trigonal Se.", "Our list of phases has no other structure of this formula, so none was compared.", "The gap in r²SCAN+rVV10 is typically 20 to 30% too narrow, by our tests."], "values": {"formation_energy_eV_per_atom": -1.246, "energy_above_hull_meV_per_atom": 103, "cohesive_energy_eV_per_atom": 4.09, "band_gap_eV": 1.19, "gap_is_direct": true, "least_direct_gap_eV": 1.19, "density_g_per_cm3": 4.77, "volume_Å3_per_atom": 25.56, "magnetic_order": "none", "formation_energy_with_spin_orbit_eV_per_atom": -1.241, "band_gap_with_spin_orbit_eV": 1.15, "least_direct_gap_with_spin_orbit_eV": 1.15, "dimensions_of_bonding": 3, "is_polar": false, "nearest_neighbours_Å": {"Ca–Se": 2.91, "Ge–Se": 2.91, "Sn–Se": 2.97}, "neighbours": {"Ca1": "6 Se (2 at 2.98 and 4 at 2.99 Å) [CaSe₆ octahedron]", "Ca2": "6 Se (4 at 2.91 and 2 at 2.92 Å) [CaSe₆ octahedron]", "Sn": "6 Se (2 at 2.97 and 4 at 2.98 Å) [SnSe₆ octahedron]", "Ge": "6 Se at 2.91 Å [GeSe₆ octahedron]", "Se1": "1 Ge at 2.91 Å, 3 Ca (2 at 2.91 and 1 at 2.98 Å) and 2 Sn at 2.98 Å", "Se2": "2 Ge at 2.91 Å, 3 Ca (1 at 2.92 and 2 at 2.99 Å) and 1 Sn at 2.97 Å"}, "lowest_mixture_of_other_formulas": [{"formula": "CaSe", "space_group": "Fm-3m", "share_of_atoms": 0.5, "formation_energy_eV_per_atom": -2.337, "structure_is_from": "the Materials Project"}, {"formula": "GeSe", "space_group": "R-3m", "share_of_atoms": 0.25, "formation_energy_eV_per_atom": -0.242, "structure_is_from": "Alexandria"}, {"formula": "SnSe", "space_group": "Pnma", "share_of_atoms": 0.25, "formation_energy_eV_per_atom": -0.478, "structure_is_from": "the Materials Project"}], "energy_above_that_mixture_meV_per_atom": 103}, "structure": {"cell": {"a": 7.2, "b": 4.152, "c": 7.248, "beta": 109.29}, "sites": [["Ca", "1a", 0, 0, 0], ["Ca", "1e", 0.5, 0.5, 0], ["Sn", "1f", 0, 0.5, 0.5], ["Ge", "1g", 0.5, 0, 0.5], ["Se", "2m", 0.2585, 0, 0.7521], ["Se", "2n", 0.2592, 0.5, 0.2543]], "relaxed_in": "r²SCAN+rVV10", "before_relaxation": {"source": "a calculated one from the Alexandria database", "space_group": "P2/m", "cell": {"a": 7.276, "b": 4.196, "c": 7.316, "beta": 109.32}, "sites": [["Ca", "1a", 0, 0, 0], ["Ca", "1e", 0.5, 0.5, 0], ["Sn", "1f", 0, 0.5, 0.5], ["Ge", "1g", 0.5, 0, 0.5], ["Se", "2m", 0.2588, 0, 0.7523], ["Se", "2n", 0.2594, 0.5, 0.2543]]}}, "notes_on_the_results": {"notes": ["The GeSe in the mixture lies 29 meV per atom below a measured form, which is in space group Pnma (COD 1528768).", "No moments survive from a start with parallel spins.", "The band gap is direct, at the zone-boundary point k = (0, 0, 0.5). Here k is in the reciprocal axes of the conventional cell."], "on_the_method": {"known_error": "On compounds with a large volume per atom in our tests, it missed measured formation enthalpies by 0.06 eV per atom and volumes by 1.7% on average. Its competing phases and elements may have used any of our builds. Put on one zero, their energies agreed within 0.13 meV per atom in nine of ten, but about one magnetic run in fifty ended in another state."}}, "run_times": {"relaxation_and_ground_state": ["The learned potential PET-MAD, first guess at the structure, which DFT may not use (8 atoms): 10 s on 4 vCPUs (AMD EPYC).", "r²SCAN+rVV10 single point, 2 runs (8 atoms): 6 s (32 k-points) and 13 s (48 k-points, spin-polarised) on 4 vCPUs (AMD EPYC).", "r²SCAN+rVV10 relaxation (8 atoms, 48 k-points, 5 steps): 11 s on 4 vCPUs (AMD EPYC).", "r²SCAN+rVV10 relaxation (8 atoms, 200 k-points, 4 steps): 12 s on 16 vCPUs (AMD EPYC).", "r²SCAN+rVV10 single point with band energies (8 atoms, 48 k-points, bands at 114 k-points): 9 s on 16 vCPUs (AMD EPYC).", "r²SCAN+rVV10 single point with band energies (8 atoms, 48 k-points, bands at 18 k-points): 9 s on 4 vCPUs (AMD EPYC).", "r²SCAN+rVV10+SOC single point with band energies (8 atoms, 32 k-points, bands at 11 k-points): 9 s on 16 vCPUs (AMD EPYC).", "Together these used 11 vCPU-minutes."]}}